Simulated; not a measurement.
{"formula": "Sm2SiO4Se", "space_group": "Pbcm", "property": "core-level binding energy in X-ray photoemission", "of": {"line": "Se 3d5/2"}, "method": {"name": "HSE06 without the valence electrons' spin–orbit coupling, with a core electron taken out of one atom in a supercell of 64 atoms, and the valence electrons relaxed (ΔSCF)", "program": "our DFT code", "known_error": "In our tests without moments, this calculation in HSE06 put 15 measured lines of elements past Ti too low by 0.4 to 2.8 eV, so only differences between one element's crystals should be set against measurements."}, "notes": ["The hole leaves the supercell charged. Our DFT code adds 0.43 eV for its periodic images, with the electrons' permittivity of 4.8 to 4.9 that it gives in r²SCAN.", "Counted from the valence band's top, an energy tells as much of that top as of the atom's charge, and a spectrum that is counted from the Fermi level would lie higher.", "The 4f electrons of Sm are held in the core, so the line is counted from a valence band's top that leaves out their levels, though those may be the real crystal's highest filled ones.", "The energies are the calculation's own, with no measured line to set their scale. In the supercell, our DFT code's search for a lower state of the electrons was off. Satellites, vibrations and surfaces are left out.", "The remaining notes are on the crystal's structure and ground state.", "Sm is calculated as trivalent, with its 4f electrons held in the core, so their moment and levels are left out. Its PAW file is pslibrary's, regenerated with an added f projector that was set by agreement with VASP.", "Sm's empty 4f level may really lie below the conduction band, and narrow the gap.", "The gap in r²SCAN is usually too narrow, unless a real 4f level lies inside it."], "values": {"binding_energy_from_the_valence_band_top_eV": 52.02, "counted_from": "the valence band's top"}, "structure": {"cell": {"a": 6.123, "b": 7.093, "c": 10.937}, "sites": [["Sm", "4c", 0.1079, 0.25, 0], ["Sm", "4d", 0.3705, 0.5332, 0.25], ["Si", "4c", 0.612, 0.25, 0], ["O", "8e", 0.2285, 0.573, 0.0323], ["O", "8e", 0.449, 0.2362, 0.6185], ["Se", "4d", 0.0773, 0.8842, 0.25]], "relaxed_in": "r²SCAN", "starting_structure": "a calculated one from the Materials Project"}, "ground_state": {"method": "r²SCAN", "program": "our DFT code", "energy_above_hull_meV_per_atom": 0, "magnetic_order_without_4f_moments": "none"}, "notes_on_the_results": {"notes": ["The same calculation in plain r²SCAN gives 53.28 eV. Part of that difference is the core's own, and alike in all of the element's crystals."]}, "run_times": {"this_property": ["Our DFT code, HSE06 single point (32 atoms, 8 k-points): 98 s on 16 vCPUs (AMD EPYC).", "Our DFT code, r²SCAN DFPT permittivity and Born charges with their ground state (32 atoms, 24 k-points, 192-point k-mesh for the field's response in a reduced basis): 4.7 min on 16 vCPUs (AMD EPYC).", "pydefect, image-charge correction: 1 s on 4 vCPUs (Intel Xeon).", "Our DFT code, HSE06 ΔSCF core-level binding energy from a ground state and a spin-polarised core-hole run (64 atoms, 4 k-points): 10 min on 32 vCPUs (Intel Xeon).", "Our DFT code, r²SCAN single point (32 atoms, 8 k-points): 15 s on 4 vCPUs (AMD EPYC).", "Our DFT code, r²SCAN ΔSCF core-level binding energy from a ground state and a spin-polarised core-hole run (64 atoms, 4 k-points): 37 s on 16 vCPUs (AMD EPYC).", "Together these used 7.3 vCPU-hours."]}}